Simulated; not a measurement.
{"material": "amorphous Hf₄₆Al₂₆La₁₅Zr₁₃ oxide", "nominal_atomic_percent": {"Al": 9.3, "Hf": 16.46, "La": 5.37, "O": 64.22, "Zr": 4.65}, "how_its_cells_were_made": "The learned potential PET-MAD-S 1.6 cooled 6 melts of about 100 atoms (starting temperature 4000 to 4500 K) at 88 to 99 K/ps, with its pressure corrected to DFT's, to 45% of their starting temperature, and then to 300 K in a few ps. VASP, in r²SCAN+rVV10 without spin, then relaxed each glass's atoms and volume at 0 K. Springs kept the hot anions from pairing. So fast a quench leaves more disorder than a real glass has, and the composition may really crystallise or unmix.", "cells": 6, "density": {"method": "The volume that VASP's r²SCAN+rVV10 gave after the learned potential's quench.", "known_error": "It was 4% from the measured density (root mean square) in 45 oxide glasses and dense films.", "g_per_cm3": 7.1}, "thermal_conductivity": {"method": "Calculated by the harmonic theory of Allen and Feldman, in r²SCAN+rVV10 without spin, by our plane-wave PAW DFT code. That relaxed each cell's atoms again at its volume, to 0.003 eV/Å, and found its force constants by perturbation theory, at 500 eV and Γ. They were interpolated to 4×4×4 wavevectors, with the long-ranged forces of the Born charges. A mode's diffusivity sums its couplings to the others by the heat flux, and we gave that sum's delta function a Gaussian's standard deviation of 1.1 to 1.2 meV, which is four spacings of the lower half of the modes. The modes have Bose–Einstein statistics, and the structure is frozen at every temperature. Anharmonicity, the long free paths of sound waves, any electrons' heat and a film's interfaces are left out.", "known_error": "It usually reads low, and it failed its check on films. For about 55 bulk oxide glasses at room temperature, it gave a median 0.8 of the measured value, and 0.65 to 1.1 for eight in ten. About a quarter of those were measured as diffusivities, which we multiplied by our own heat capacities. For 19 oxide and nitride films the median was 0.8 too, but that range was 0.5 to 1.6, and it predicted the changes between one laboratory's films no better than assuming none. In–Zn and In–Ga–Zn oxides read 0.45 to 0.75, and no oxide of Hf or Zr could be checked. Other temperatures are nearly unchecked, and the cold values can be much lower still, as Si₃N₄'s was at 100 K.", "numerical_tests": "In tests on three to fourteen oxide cells each, other k-points, a higher cutoff or HSE06 moved the value at 300 K by under 2%. Twice the atoms moved Al₂O₃'s by 2%, and SiO₂'s by −1 ± 8%. VASP's force constants, with our own sum, agreed within 3% in two cells.", "at_300_k_w_per_m_k": 0.815, "its_standard_error_over_the_cells": 0.01, "by_cell_at_300_k_w_per_m_k": {"1": 0.808, "2": 0.805, "3": 0.861, "4": 0.828, "5": 0.784, "6": 0.802}, "thermal_diffusivity_at_300_k_mm2_per_s": 0.333, "by_temperature_w_per_m_k": {"100 K": 0.38, "150 K": 0.538, "200 K": 0.66, "250 K": 0.75, "300 K": 0.815, "400 K": 0.896, "500 K": 0.942, "600 K": 0.969}}, "minimum_thermal_conductivity": {"method": "Cahill and Pohl's formula, for comparison, with the speeds of sound from Voigt's averages of VASP's r²SCAN+rVV10 elastic constants. For those a learned potential proposed how the ions follow a strain.", "known_error": "For about 75 oxides and nitrides, the value at 300 K was a median 1.0 times the measured one, and 0.7 to 1.6 for eight in ten. Such cells' Young's moduli average about a fifth under the measured ones, so the speeds are probably a tenth low.", "longitudinal_and_transverse_speeds_km_per_s": [5.23, 2.76], "at_300_k_w_per_m_k": 0.98, "at_high_temperature_w_per_m_k": 1.1}, "thermodynamics": {"method": "Our harmonic sums over the same r²SCAN+rVV10 modes of our DFT code, at constant volume.", "known_error": "They weren't checked against measurements. They leave out anharmonicity, expansion, the glass transition and the configurational entropy.", "heat_capacity_j_per_g_k": {"100 K": 0.139, "150 K": 0.211, "200 K": 0.269, "250 K": 0.312, "300 K": 0.345, "400 K": 0.386, "500 K": 0.41, "600 K": 0.425}, "vibrational_entropy_at_300_k_j_per_k_and_mole_of_atoms": 19.2, "zero_point_energy_mev_per_atom": 70.6}, "vibrations": {"method": "Our sums over the same harmonic r²SCAN+rVV10 modes and Allen–Feldman diffusivities of our DFT code, with the cells pooled. A participation ratio is 1 where all atoms share a mode's energy equally.", "known_error": "They weren't checked against measurements. In four cells of various glasses, VASP's wavenumbers agreed within about 5 cm⁻¹ (root mean square). So small a cell describes the lowest band poorly, and overstates a localised mode's participation ratio.", "columns": ["per cent of the modes", "their mean diffusivity in mm²/s", "per cent of the conductivity at 300 K", "their mean participation ratio at Γ", "per cent of the infrared intensity at Γ, by the Born charges of every cell"], "by_wavenumber_per_cm": {"0 to 50": [1.5, 0.871, 5.2, 0.15, 0.2], "50 to 100": [7.5, 0.467, 13.9, 0.2, 1.1], "100 to 150": [9.1, 0.381, 13.6, 0.24, 1.7], "150 to 200": [8.4, 0.32, 10.3, 0.33, 3.6], "200 to 250": [7.9, 0.283, 8.2, 0.37, 6.0], "250 to 300": [7.5, 0.292, 7.6, 0.38, 9.9], "300 to 350": [7.2, 0.306, 7.3, 0.38, 12.7], "350 to 400": [7.2, 0.31, 6.9, 0.37, 12.2], "400 to 450": [7.2, 0.312, 6.5, 0.37, 9.9], "450 to 500": [6.8, 0.297, 5.4, 0.34, 9.2], "500 to 550": [6.2, 0.298, 4.5, 0.33, 9.0], "550 to 600": [5.4, 0.288, 3.5, 0.3, 6.9], "600 to 650": [4.0, 0.304, 2.5, 0.29, 4.4], "650 to 700": [3.9, 0.284, 2.0, 0.26, 3.3], "700 to 750": [3.5, 0.248, 1.4, 0.22, 2.9], "750 to 800": [2.8, 0.19, 0.8, 0.16, 2.4], "800 to 850": [2.0, 0.14, 0.4, 0.1, 2.0], "850 to 900": [1.3, 0.092, 0.1, 0.05, 1.8], "900 to 950": [0.4, 0.096, 0.0, 0.05, 0.6], "950 to 1000": [0.2, 0.049, 0.0, 0.02, 0.3]}}, "dielectric_response": {"method": "Perturbation theory in r²SCAN+rVV10 by our DFT code, on a shifted 2×2×2 mesh, with the ions' part from the harmonic modes at Γ. One soft mode can dominate that part in a cell, so these are medians over every cell.", "known_error": "These weren't themselves checked against measurements. In 356 oxide cells both constants were a median 2% above those of a method in VASP, whose static constant erred by about 25% against measured oxides. That one was 1.6 to 1.8 times too high for five of nine films with much La or Zr, and only 0.4 to 0.6 of the four highest measured constants, those of Nb₂O₅, SrTa₂O₆, LaLuO₃ and a bismuth borate.", "electronic_dielectric_constant": 4.02, "static_dielectric_constant": 18.1, "mean_born_charges_e": {"Al": 2.96, "Hf": 4.84, "La": 4.22, "O": -2.38, "Zr": 4.94}}, "run_times": ["r²SCAN+rVV10 relaxation, perturbation theory with a field and Allen–Feldman sums in our DFT code, 6 runs (98 to 103 atoms): 607 to 761 s each on 16 vCPUs (AMD EPYC)."]}